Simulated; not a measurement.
{"fragment": "CH3CNCH3", "formula": "C3H6N", "face": "Al₃Sc(111)", "about": "Part of a network of reactions for the thermal atomic layer deposition of Al3Sc on itself. The slab was cut from the crystal at rev-vdW-DF2's lattice (a = 4.094 Å), and is 7.3 Å thick, with its lowest 50% of atoms held and Al and Sc outermost. In rev-vdW-DF2 it had the lowest surface energy of 9 endings of 5 low-index faces that aren't polar, each in its smallest cell, at chemical potentials midway between those of the film's equilibria with its two neighbouring solids. In rev-vdW-DF2's tests of this slab with Cl, CO and an adatom, a finer k-mesh than the energies' moved an energy of adsorption by up to 0.03 eV (2.3%), a wider cell (where the site was the same) by 0.04 eV (2.8%), and more held layers by 0.11 eV (7.6%), where the percentages are of those energies' mean size.", "method": "Plane-wave PAW DFT. rev-vdW-DF2 made the structures and vibrations, from starts that learned potentials proposed, and r²SCAN+rVV10, optB88-vdW and RPBE are single points on those structures. optB88-vdW is close kin to rev-vdW-DF2, so their agreement shows little, and RPBE has no dispersion, so it binds large fragments too weakly. A star marks what is adsorbed. Each fragment is alone in its cell on a clean face, where a film that grows is crowded and rough. Energies are electronic, with no zero-point energy unless they say so. The slab is Al48Sc16, with its lowest 32 atoms held, in a cell of 1.16 nm² by 25 Å, with a dipole correction. Its k-mesh is 2×2 shifted for structures and 3×3 shifted for energies, which are extrapolated from a Gaussian smearing of 0.2 eV. Each energy had a search for lower electronic states. rev-vdW-DF2's also tested for a magnet, and the other methods have spin only where it found one. Free molecules and solids were relaxed in rev-vdW-DF2 too, in cells and meshes of their own, and each method has one cutoff for them and the slab. Atoms count as bonded within 1.22 times the sum of their covalent radii plus 0.1 Å, and hollows of different stacking aren't told apart. Wavenumbers are with the slab held still, so by the reduced mass the stretch of a bond to one of its atoms is too low, by up to about half where that atom is much the lighter.", "search": "The learned potential PET-MAD relaxed 112 starts, which were made by docking it at random sites. It then tried 64 changes to the lowest. Another learned potential relaxed 144 more starts. DFT relaxed 4 of the proposed structures.", "known_errors": ["Against 9 binding energies of H, O and small molecules on Ru, Rh and Ir, derived from measurements, the mean absolute error was 0.33 eV (29% of the mean size) in rev-vdW-DF2, 0.49 (43%) in r²SCAN+rVV10, 0.33 (29%) in optB88-vdW and 0.29 (25%) in RPBE. In rev-vdW-DF2, all of them were too strong. RPBE's error is mostly that of NH₃ and two alkanes, which it binds too weakly or not at all. In rev-vdW-DF2, 7 differences between them of over 0.2 eV (0.61 on average) were 25% off, and 100% had the right sign. So rev-vdW-DF2 missed our pass mark (0.2 eV and 25%, with differences under 50% off and 85% right in sign). Trends between faces are barely tested. No measured case had a halogen, a precursor or a large ligand, or was on Mo or a compound.", "A random 75 early fragments were searched again, about three times as hard and from another seed. In rev-vdW-DF2 that found a state over 0.1 eV lower (3% of a mean formation energy) in 6 of them, by at most 0.8 eV. The larger ones among them had had about 50 to 65 starts on PET-MAD, where later ones have 112."], "formation_energy_eV": {"reaction": "3 CH4(g) + NH3(g) → CH3CNCH3* + 4.5 H2(g)", "rev-vdW-DF2": 2.07, "r²SCAN+rVV10": 2.43, "optB88-vdW": 1.97, "RPBE": 3.46, "range": "1.49 eV, 60% of their mean size (0.46 eV without RPBE)", "signs": "agree"}, "in_rev-vdW-DF2": {"bonded": "C to 1 Al and 1 Sc; N to 1 Al and 1 Sc", "bonds_to_the_slab_Å": {"C5–Al(s)": [2.01], "C5–Sc(s)": [2.45], "N6–Al(s)": [1.98], "N6–Sc(s)": [2.37]}, "own_bonds_Å": {"C1–C5": 1.51, "C5–N6": 1.37, "N6–C7": 1.47}, "bader_charge_e": -1.37, "bader_charges_e": {"C1": 0.01, "C5": -0.34, "N6": -1.42, "C7": 0.3}, "work_function_eV": {"clean": 4.43, "with_it": 3.84}, "d_band_centre_of_the_bonded_atoms_when_clean_eV": 1.95, "largest_move_of_a_slab_atom_Å": 0.19, "wavenumbers_cm-1": "105 115 144 199 234 246 264 285 340 422 619 859 947 1006 1065 1072 1148 1270 1339 1396 1406 1418 1430 1442 2899 2917 2946 2981 2999 3002", "poses_and_their_eV_above_it_on_the_structures_mesh": [["C to 1 Al and 1 Sc; N to 1 Al and 1 Sc", 0.0], ["C to 1 Al and 1 Sc; N to 1 Al and 1 Sc", 0.03], ["C to 1 Al and 1 Sc; N to 1 Sc", 0.43], ["C to 2 Al and 1 Sc; N to 2 Al and 1 Sc", 0.54]], "structure_Å": "C1 0.00 0.00 2.80; H2 -0.81 -0.21 3.52; H3 0.54 -0.94 2.63; H4 0.69 0.71 3.28; C5 -0.56 0.52 1.50; N6 -1.19 1.74 1.48; C7 -1.30 2.55 2.71; H8 -1.88 2.01 3.47; H9 -0.31 2.78 3.13; H10 -1.81 3.49 2.47; Sc(s) 0.51 1.97 -0.16; Al(s) -0.89 -0.65 -0.10; Al(s) -2.45 1.99 -0.02"}, "run_times": ["a search for a fragment's poses with the learned potential PET-MAD (74 atoms): 393 s on 16 vCPUs (AMD EPYC).", "relaxations with a learned potential, and not DFT (74 atoms): 24 s on one shared H100.", "rev-vdW-DF2 relaxation of a slab, 5 runs (64 to 74 atoms): 17 to 129 s each on 16 vCPUs (AMD EPYC).", "rev-vdW-DF2 single point on a slab, with a search for lower electronic states, 3 runs (64 to 74 atoms): 14 to 207 s each on 16 vCPUs (AMD EPYC).", "r²SCAN+rVV10 single point on a slab, with a search for lower electronic states, 2 runs (64 to 74 atoms): 59 to 115 s each on 16 vCPUs (AMD EPYC).", "optB88-vdW single point on a slab, with a search for lower electronic states, 2 runs (64 to 74 atoms): 23 to 50 s each on 16 vCPUs (AMD EPYC).", "RPBE single point on a slab, with a search for lower electronic states, 2 runs (64 to 74 atoms): 12 to 32 s each on 16 vCPUs (AMD EPYC).", "rev-vdW-DF2 force constants of an adsorbate by finite differences in the DFT code, 2 runs (74 atoms): 381 s each on 16 vCPUs (AMD EPYC)."]}